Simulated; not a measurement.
{"formula": "Tl4InBr7", "space_group": "C2/m", "property": "refractive index and optical absorption", "method": {"name": "r²SCAN+rVV10 by independent particles, moved to HSE06's gap, without excitons, local fields, phonons or spin–orbit coupling", "program": "dft", "known_error": "In our tests on 54 crystals with direct gaps over 1.2 eV, it missed the refractive index measured below the gap by 3% on average, while Abbe numbers were about a quarter too high, and absorption near the edge was often only half the measured."}, "notes": ["If p, d or f levels of Tl form a band edge, spin–orbit coupling mixes them, which can brighten a weak or forbidden transition, though not one that parity forbids, and can shrink the spread between polarisations.", "The onsets share the error of HSE06's gap. In our tests on 150 semiconductors to which it gave 1 to 4 eV, HSE06 missed the measured gap by 0.3 eV on average, and was up to about 1 eV too narrow in ionic ones.", "In our tests on five halides of Tl or Pb, HSE06's gap with the coupling was 0.4 to 1.0 eV narrower than the measured one.", "The remaining notes are on the crystal's structure and ground state.", "Without spin–orbit coupling, the gap in r²SCAN+rVV10 of a halide of Tl or Pb is typically about 10% too narrow."], "caution": "The crystal's structure or ground state is in some doubt; see the notes after the results.", "values": {"refractive_index_at_long_wavelengths": 2.13, "electronic_permittivity": 4.52, "refractive_index_at_589_nm": 2.23, "refractive_index_at_589_nm_by_polarisation": {"along b": 2.19, "at 52° from c": 2.24, "at 23° from a": 2.27}, "birefringence_at_long_wavelengths": 0.063, "birefringence_at_589_nm": 0.078, "abbe_number": null, "onset_of_direct_absorption_at_1_per_μm_eV": 3.09, "onset_above_band_gap_eV": 0.44, "onset_of_direct_absorption_at_10_per_μm_eV": 4.27, "direct_absorption_at_589_nm_per_μm": 0, "efficiency_of_an_ideal_solar_cell_0.5_μm_thick_by_direct_absorption_percent": 5.2}, "structure": {"cell": {"a": 15.652, "b": 5.52, "c": 10.917, "beta": 119.58}, "sites": [["Tl", "4i", 0.273, 0, 0.6814], ["Tl", "4i", 0.4295, 0, 0.2452], ["In", "2a", 0, 0, 0], ["Br", "2b", 0, 0.5, 0], ["Br", "4i", 0.068, 0, 0.2749], ["Br", "4i", 0.1785, 0, 1.0361], ["Br", "4i", 0.3548, 0, 0.4665]], "relaxed_in": "r²SCAN+rVV10", "starting_structure": "a calculated one from the Alexandria database"}, "ground_state": {"method": "r²SCAN+rVV10", "program": "dft", "energy_above_hull_meV_per_atom": 55, "magnetic_order": "none"}, "notes_on_the_results": {"notes": ["Every transition is moved up by 0.49 eV, which makes the least direct gap 2.66 eV, as in HSE06. That is also its band gap, to within 0.02 eV.", "The transition across r²SCAN+rVV10's least direct gap, at Γ, is weak: its Kane energy 2|p|²/m is 0.23 eV, as a mean over polarisations. The first transition at that point whose mean Kane energy is 1 eV or more lies 1.77 eV higher.", "Direct absorption that is under 1 per μm, but can still matter in a thick piece, begins at the least direct gap of 2.66 eV.", "Some polarisation reaches 1 per μm at 2.72 eV, and at 3.39 eV all of them do, a spread of 0.67 eV. The first polarisation lies at 29° from c and the last at 15° from c, 14° apart. In between, the strongest absorption falls back to 0.97 per μm, at 2.95 eV.", "Up to 10 eV, the mean ε₂, smoothed by 0.1 eV, has a peak of 9.3 at 6.1 eV.", "The mean index rises by 0.0941 from 656 to 486 nm, for an Abbe number of 13.1, which doesn't count, since the crystal absorbs at or near those wavelengths.", "Sunlight (AM1.5G) offers 4.5 mA/cm² above the band gap of 2.65 eV, of which a film 500 nm thick on a mirror, with no reflection at its front, absorbs 2.4. With only the radiative loss of a perfect absorber with that gap, a film's efficiency would be 5.2%.", "The remaining notes are on the crystal's structure and ground state.", "The crystal's relaxation moved far from the starting structure."]}, "run_times": {"this_property": ["HSE06 single point with band energies (12 atoms, 30 k-points, bands at 5 k-points): 23 s on 16 vCPUs (Intel Xeon).", "r²SCAN+rVV10 single point with independent-particle optics (12 atoms, 45 k-points, 128 bands, k·p interpolation between the k-points): 86 s on 4 vCPUs (Intel Xeon).", "r²SCAN+rVV10 single point with independent-particle optics (12 atoms, 45 k-points, 1 k-point for the optics, 25 empty bands): 49 s on 4 vCPUs (Intel Xeon).", "Together these used 15 vCPU-minutes."]}}